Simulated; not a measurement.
{"formula": "HfFe3B2", "space_group": "P6/mmm", "property": "magnetocrystalline anisotropy and orbital moments", "method": {"name": "r²SCAN with spin–orbit coupling, in the projected form, by second variation, summed by tetrahedra, without the spins' canting", "program": "dft", "known_error": "On 20 ferromagnetic metals in our tests, given their measured structures and orders, it had the measured easy direction for 16 and the anisotropy constant within a factor of two for 10, but another order can reverse its sign. r²SCAN has no unique form for spins that can tilt. On 60 random magnets with small cells, in the DFT code but with smearing, older PAW data and coarser k-meshes, the spin–orbit part in its multicollinear form, which we trust less, differed from the projected form's by a median of 21%, and had the other sign for 6."}, "notes": ["The anisotropy field is 2K/M, the magnetic hardness is √(K/μ₀M²), and the bound on the energy product is for a coercivity as large as that field.", "With so heavy an element, second variation can be a third off a self-consistent result.", "The anisotropy is for 0 K, and includes the dipolar energy. We haven't tested the orbital moments against measurements.", "The remaining notes are on the crystal's structure and ground state.", "r²SCAN puts the magnetic metals Cr, Fe and Co too low in energy beside many of their compounds, so one that has been made can seem unstable, most of all where that element is among its competing phases.", "r²SCAN can give a metal moments that are too large, or that the real one lacks, and can choose the wrong order."], "caution": "The crystal's structure or ground state is in some doubt; see the notes after the results.", "values": {"anisotropy_constant_MJ_per_m3": 1.53, "anisotropy_energy_meV_per_magnetic_atom": 0.2, "easy_axis": "c", "direction_is_clear_of_the_k_point_error": true, "anisotropy_field_T": 4.8, "magnetic_hardness_parameter": 1.74, "bound_on_the_energy_product_kJ_per_m3": 126, "spin_magnetisation_T": 0.8, "orbital_moments_μB": {"spins along c": {"Hf": -0.017, "Fe": 0.053, "B": 0.0}, "spins along a": {"Hf": -0.038, "Fe": 0.055, "B": -0.004}}}, "structure": {"cell": {"a": 4.747, "c": 3.239}, "sites": [["Hf", "1a", 0, 0, 0], ["Fe", "3g", 0.5, 0, 0.5], ["B", "2c", "1/3", "2/3", 0]], "relaxed_in": "r²SCAN", "starting_structure": "a calculated one, made by putting other elements into a structure from the Materials Project or the Crystallography Open Database and relaxing it with the learned potential PET-OMat"}, "ground_state": {"method": "r²SCAN", "program": "dft", "energy_above_hull_meV_per_atom": 218, "magnetic_order": "ferromagnetic", "kind_of_order_is_decided_in_this_method": false}, "notes_on_the_results": {"notes": ["Spin–orbit coupling is added to the collinear state by second variation. In r²SCAN the spin moments within atomic spheres are Hf −0.26, Fe 1.68, B −0.12 μB.", "The easy axis is c. Spins at right angles to it, along a, cost 0.201 meV per magnetic atom more, so K = 1.53 MJ/m³, to within about 0.07 from the k-points and how they are summed.", "In meV per magnetic atom, the energy along a less that along c is made of +0.201 from spin–orbit coupling in second variation with smearing, +0.019 from removing the smearing and −0.019 from the dipolar fields between the atoms (without a sample's shape). Half the change in each element's spin–orbit energy is Hf +0.036, Fe +0.164, B −0.001. That splits what two elements cause together equally between them, and would add up to the first part if second order were exact.", "Orbital moments are means over a site's atoms, projected on orthogonalised (Löwdin) atomic orbitals, in second variation, and positive where parallel to the atom's spin.", "The dipolar part is summed over the spin density of the run without spin–orbit coupling. It leaves out each atom's field on itself, taking an atom to be all the points that lie nearest to it. With touching spheres as the atoms, it would be −0.018 meV per magnetic atom, in place of −0.019.", "In its projected form, r²SCAN sees the spin density only along the direction that is being tested, so a tilt of the spins away from that direction has no exchange field. Symmetry lets the spins cant when they lie along some of these directions. The projected form leaves out the energy of that canting, which can exceed the whole anisotropy, and reverse its sign.", "The finest k-mesh has 6,144 points. The directions' energies are summed on it by tetrahedra, which have no smearing but converge more slowly with the k-mesh. The density, the spin and orbital moments and the elements' shares have a Gaussian smearing of 0.1 eV. The PAW data and the cutoff, of 561 eV, are the defaults of the DFT code.", "The remaining notes are on the crystal's structure and ground state.", "The magnetic order is undecided, since the lowest states are too close to rank with confidence."]}, "run_times": {"this_property": ["r²SCAN single point (6 atoms, 768 k-points, spin-polarised): 14 s on 4 vCPUs (Intel Xeon).", "NumPy and SciPy, dipolar sum over the spin density: 3 s on 4 vCPUs (Intel Xeon).", "r²SCAN single point with force-theorem magnetic anisotropy, continued from the converged state (6 atoms, 768 k-points, 6,144-point k-mesh for the non-self-consistent bands, spin-polarised): 1.8 min on 4 vCPUs (Intel Xeon).", "Together these used 8.1 vCPU-minutes."]}}